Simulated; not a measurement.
{"formula": "Fe12GaSi3", "space_group": "R-3m", "property": "magnetic ground state among collinear orders", "method": {"name": "r²SCAN", "program": "dft", "known_error": "On metals of V to Ni other than oxides and halides in our tests, it told rightly whether a magnet has a net moment or is an antiferromagnet in 82 of 96, made strong magnets' net moments 14% too large on average, and gave moments to 13 of 22 that have no magnetic order. Its competing phases and elements may have used one too. Put on one zero, their energies agreed within 0.13 meV per atom in nine of ten, but about one magnetic run in fifty ended in another state."}, "notes": ["The moments are spins alone, and a site's is that within a sphere whose radius is about 0.4 of its atom's shortest bond.", "A label such as Fe1 counts that element's sites, in the structure's order.", "Moments that are too large can reverse the polarisation's sign, as they do in iron.", "r²SCAN puts the magnetic metals Cr, Fe and Co too low in energy beside many of their compounds, so one that has been made can seem unstable, most of all where that element is among its competing phases.", "In our tests r²SCAN made most magnetic metals' net moments too large, a few by over half. A weak moment can be several times too large, and even a large one may not be real."], "caution": "Some of these results are doubtful; see the notes after them.", "values": {"magnetic_order": "ferromagnetic", "kind_of_order_is_decided_in_this_method": true, "net_moment_μB_per_formula_unit": 27.42, "magnetisation_T": 1.75, "site_moments_μB": {"Fe1": 2.38, "Fe2": 2.66, "Fe3": 2.19, "Fe4": 2.48, "Fe5": 2.63, "Fe6": 2.15, "Ga": -0.09, "Si1": -0.09, "Si2": -0.09}, "spin_polarisation_at_fermi_level_percent": -45, "list_of_orders": [{"order": "parallel spins", "energy_meV_per_magnetic_atom": 0}, {"order": "spins opposed in none of the Fe2–Fe3 pairs at 2.42 Å, none of the Fe1–Fe2 pairs at 2.44 Å, none of the Fe4–Fe5 pairs at 2.44 Å, none of the Fe2–Fe3 pairs at 2.45 Å and all of the Fe4–Fe5 pairs at 2.55 Å", "energy_meV_per_magnetic_atom": 26}, {"order": "spins opposed in none of the Fe2–Fe3 pairs at 2.42 Å, none of the Fe1–Fe2 pairs at 2.44 Å, none of the Fe4–Fe5 pairs at 2.44 Å, all of the Fe2–Fe3 pairs at 2.45 Å and none of the Fe4–Fe5 pairs at 2.55 Å", "energy_meV_per_magnetic_atom": 60}, {"order": "spins opposed in all of the Fe2–Fe3 pairs at 2.42 Å, none of the Fe1–Fe2 pairs at 2.44 Å, none of the Fe4–Fe5 pairs at 2.44 Å, all of the Fe2–Fe3 pairs at 2.45 Å and none of the Fe4–Fe5 pairs at 2.55 Å", "energy_meV_per_magnetic_atom": 75}]}, "structure": {"cell": {"a": 4.005, "c": 39.329}, "sites": [["Fe", "6c", 0, 0, 0.0636], ["Fe", "6c", 0, 0, 0.1256], ["Fe", "6c", 0, 0, 0.1871], ["Fe", "6c", 0, 0, 0.3108], ["Fe", "6c", 0, 0, 0.3757], ["Fe", "6c", 0, 0, 0.438], ["Ga", "3a", 0, 0, 0], ["Si", "3b", 0, 0, 0.5], ["Si", "6c", 0, 0, 0.2487]], "relaxed_in": "r²SCAN", "starting_structure": "a calculated one, made by putting other elements into a structure from the Materials Project or the Crystallography Open Database and relaxing it with the learned potential PET-OMat"}, "ground_state": {"method": "r²SCAN", "program": "dft", "energy_above_hull_meV_per_atom": 33}, "notes_on_the_results": {"notes": ["By their coarse meshes of k-points, the list's energies can be several meV off.", "The polarisation is averaged over about 0.1 eV, and is negative since it favours the minority spin.", "This is the lowest state found from 54 collinear starts. The list's distances and energies, per Fe, are from rougher runs with fewer k-points, on the structure relaxed from parallel spins. With the two compared states relaxed and with the full k-points, the best other state of short period lies 60 meV per Fe higher. An order that turns over less often, as with two layers up and two down, lies closer to parallel spins, at +26 meV per Fe with the full k-points, but isn't counted as the best other state. The list leaves out further states, from +63 up."]}}